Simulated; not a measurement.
{"formula": "CrN", "space_group": "Pmmn", "property": "relaxed structure and ground state", "method": {"name": "rev-vdW-DF2", "program": "VASP 6.6.1", "in_general": "The crystal is relaxed with density functional theory in VASP, a plane-wave PAW code, using rev-vdW-DF2, a nonlocal van der Waals functional, with spin. DFT starts from a learned potential's guess (PET-MAD or PET-OMat) where that lies near the starting structure, and from the starting structure too where the guess goes far. A few collinear magnetic orders are tried wherever a moment survives, and the relaxation keeps the starting symmetry unless such an order lowers it. All this is at 0 K, for perfectly ordered crystals, without zero-point energy, spin–orbit coupling or a Hubbard U. VASP gives the energies, forces and stresses, and our own optimiser moves the atoms and the cell, with the stress corrected for the finite cutoff.", "caveats": ["This functional's exchange is a GGA's, which makes a magnetic insulator's gap far too narrow, or closes it. In our test rev-vdW-DF2 gave NiCl₂ 1.0 eV, where HSE06 gave 4.2."]}, "notes": ["This functional's exchange is a GGA's, which makes a magnetic insulator's gap far too narrow, or closes it. In our test rev-vdW-DF2 gave NiCl₂ 1.0 eV, where HSE06 gave 4.2."], "structure": {"origin_choice": 2, "cell": {"a": 2.984, "b": 4.06, "c": 2.837}, "sites": [["Cr", "2a", 0.25, 0.25, 0.203], ["N", "2b", 0.25, 0.75, 0.2873]], "relaxed_in": "rev-vdW-DF2", "starting_structure": "a measured one from the Crystallography Open Database", "before_relaxation": {"space_group": "Fm-3m", "cell": {"a": 4.148}, "sites": [["Cr", "4a", 0, 0, 0], ["N", "4b", 0.5, 0.5, 0.5]]}}, "values": {"volume_Å3_per_atom": 8.59, "density_g_per_cm3": 6.38, "formation_energy_eV_per_atom": -0.628, "band_gap_eV": 0.0, "magnetic_order": "antiferromagnetic", "net_spin_moment_μB_per_formula_unit": 0.0, "largest_atomic_spin_moment_μB": 1.98}, "measured": ["Measured at an unlisted temperature, in space group Fm-3m: a = 4.148 Å (Nolze et al., Mineralogical Magazine, 2006; COD 9016422). The relaxed volume is 3.7% smaller. The relaxed crystal is less symmetric than the measured one: its cell's shape differs by strains of up to 3.0%, and its atoms are displaced by up to 0.13 Å. The measured crystal has half as many atoms in its primitive cell."], "notes_on_the_results": {"notes": ["Relaxed CrN: space group Pmmn, 4 atoms in the primitive cell, 8.59 Å³ per atom, 6.38 g/cm³", "The crystal began in space group Fm-3m with 2 atoms in the primitive cell, and lost some of that symmetry.", "Neighbours: Cr has 6 N (4 at 2.04 and 2 at 2.08 Å) and 12 Cr at 2.77 to 3.03 Å [CrN₆ octahedron, angles 85 to 95°]. N has 6 Cr (4 at 2.04 and 2 at 2.08 Å).", "Formation energy: −0.628 eV per atom, from antiferromagnetic bcc Cr (space group Im-3m) and N₂ molecules.", "Magnetism: antiferromagnetic, with no net moment. Spins are opposed in all of the Cr–Cr pairs at 2.77 Å and in all at 2.84 Å. The spins form (001) layers 1.1 to 1.7 Å apart, two up and two down. In the usual cubic axes of the undistorted crystal, they are (110) layers. The pairs that N bridges at over 140° are Cr–N–Cr at 4.06 Å (167°), all parallel; and Cr–N–Cr at 4.12 Å (179°), all opposed. The moments within atomic spheres, whose radii are about 0.4 of each atom's shortest bond and so grow with it, are Cr ±1.98 μB.", "This is the lowest state found from 19 collinear starts. On the structure relaxed from parallel spins, rougher runs with fewer k-points give the states these energies in meV per Cr, by the share of Cr–Cr pairs that are opposed: 2/3 at 2.90 Å and 1/3 at 4.11 Å, −211; 2/3 at 2.90 Å and none at 4.11 Å, −172; 7/12 at 2.90 Å and half at 4.11 Å, −168; this order (half at 2.90 Å and 2/3 at 4.11 Å), −165; half at 2.90 Å and all at 4.11 Å, −153; parallel, 0. With each relaxed and with the full k-points, this state lies 273 meV per Cr below parallel spins. The order that is lowest in the list ends 61 meV per Cr above this one. The list leaves out further states, from −98 up.", "Band gap (rev-vdW-DF2): none, as the valence and conduction bands overlap, by at least 0.48 eV. The density of states at the Fermi level, averaged over about 0.1 eV, is 0.20 per eV per atom."]}, "run_times": {"this_calculation": ["VASP, rev-vdW-DF2 single point, 29 runs: from 12 s (2 atoms, 8×8×8 k-mesh, spin-polarised, light settings) to 7.3 min (8 atoms, 2,000 k-points, spin-polarised) on 16 vCPUs, summing to 33 min.", "The learned potential PET-OMat, finite-difference Hessian to precondition DFT's relaxation, 9 runs: from 7 s (2 atoms) to 10 s (8 atoms) on 4 vCPUs (AMD EPYC), summing to 72 s.", "VASP, rev-vdW-DF2 relaxation, 9 runs (spin-polarised): from 56 s (2 atoms, 14×14×14 k-mesh, 3 steps) to 15 min (8 atoms, 2,000 k-points, 4 steps) on 16 vCPUs, summing to 48 min.", "VASP, rev-vdW-DF2 single point with band energies (8 atoms, 2,000 k-points, bands at 1,171 k-points, spin-polarised): 13 min on 16 vCPUs (AMD EPYC).", "Together these used 25 vCPU-hours."]}}